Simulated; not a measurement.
{"formula": "C17H12F12N12", "space_group": "I-4", "property": "band gap", "method": {"name": "HSE06, without phonons or spin–orbit coupling, but for the values that name the coupling", "program": "dft", "known_error": "In our tests on crystals of molecules or rare-gas atoms, HSE06's gap was 2 to 4.6 eV narrower than our G₀W₀'s and 3.8 narrower than one measured band gap, though 0.3 above one edge of absorption."}, "notes": ["HSE06's band edges were sought on its k-mesh, at points where the ground state's bands lie at or near their edges, and where its own levels pointed to a narrower gap. So a place that symmetry doesn't fix is usually taken from those bands, and is only rough.", "Coordinates of k are in the reciprocal axes of the conventional cell."], "structure": {"cell": {"a": 11.66, "c": 7.951}, "sites": [["C", "2a", 0, 0, 0], ["C", "8g", 0.0293, 0.3036, 0.4546], ["C", "8g", 0.0665, 0.9198, 0.8809], ["C", "8g", 0.0993, 0.7102, 0.9285], ["C", "8g", 0.154, 0.3223, 0.473], ["H", "8g", 0.0091, 0.8859, 0.7852], ["H", "8g", 0.032, 0.1342, 0.1821], ["H", "8g", 0.0341, 0.682, 0.8425], ["N", "8g", 0.1186, 0.8214, 0.9621], ["N", "8g", 0.1664, 0.2045, 0.9249], ["N", "8g", 0.2315, 0.2602, 0.3849], ["F", "8g", -0.007, 0.3199, 0.2954], ["F", "8g", -0.0021, 0.1957, 0.4963], ["F", "8g", 0.03, 0.6239, 0.5534]], "relaxed_in": "r²SCAN+rVV10", "starting_structure": "a measured one from the Crystallography Open Database"}, "values": {"band_gap_eV": 6.28, "gap_type": "indirect, but nearly direct", "valence_top_at": "near k = (0, 0, 0.67)", "conduction_bottom_at": "zone-boundary point k = (0.5, 0.5, 0.5)", "least_direct_gap_eV": 6.3, "least_direct_gap_at": "zone-boundary point k = (0.5, 0, 0.5)", "band_gap_with_spin_orbit_eV": 6.28}, "ground_state": {"method": "r²SCAN+rVV10", "program": "dft", "energy_above_hull_meV_per_atom": 316, "band_gap_eV": 5.21, "magnetic_order": "none"}, "notes_on_the_results": {"notes": ["Spin–orbit coupling doesn't change the gap in r²SCAN on this structure, and so is taken not to change HSE06's.", "The remaining notes are on the crystal's structure and ground state.", "Its volume ends 7% smaller than in the measured structure from which it began. The calculation leaves out thermal and zero-point expansion."]}, "run_times": {"this_property": ["HSE06 single point with band energies (53 atoms, 3×3×3 k-mesh, bands at 5 k-points): 51 s on 16 vCPUs (AMD EPYC).", "r²SCAN single point (53 atoms, 3×3×3 k-mesh): 39 s on 4 vCPUs (Intel Xeon).", "r²SCAN single point (53 atoms, 96 k-points): 23 s on 16 vCPUs (Intel Xeon).", "r²SCAN single point with band energies, 2 runs (53 atoms, 3×3×3 k-mesh): 15 s (bands at 28 k-points) and 25 s (bands at 33 k-points) on 16 vCPUs.", "r²SCAN+SOC single point with band energies (53 atoms, 3×3×3 k-mesh, with a search for the band edges over many further k-points): 2.9 min on 16 vCPUs (Intel Xeon).", "Together these used 80 vCPU-minutes.", "Of these, the runs added for a study of the band edges with spin–orbit coupling (methods run: r²SCAN, r²SCAN+SOC) used 66 vCPU-minutes.", "A calculation may also rest on runs that weren't added for it."]}}